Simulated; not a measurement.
{"formula": "Y2CoNi", "space_group": "P2_1/m", "property": "orbital make-up of the electronic states", "method": {"name": "r²SCAN, with Löwdin's projections of the states", "program": "our DFT code", "known_error": "In our tests on 61 crystals, our DFT code and VASP agreed within 0.05 eV on a centre and 1 point on a share nine times in ten, but another choice of orbitals often changes a share by 10 to 60% of itself, and typically moves a centre by 0.1 eV, or by 0.3 for an early metal's d and 0.7 for a metal's p."}, "notes": ["Our DFT code projects the states on free atoms' orbitals, made orthogonal by Löwdin's method, and our own script averages over energy, so counts and shares are approximate.", "A shell's centre is the mean energy of the middle 80% of its filled states, over all its element's atoms, and its marks are the means around their 10% and 90% points. Its count includes its share of the bonds, so a formally empty shell has one too.", "Energies are from the Fermi level, and states are counted down to −12 eV, or −17 for Y 4d. A shell may have gaps between its marks, so its centre is a mean and needn't be a level. Weight in a distant band can pull a mark far out, and the centre too.", "Densities of states are of both spins, and are converged to about 5%, except beside narrow peaks and in dips. Those at the Fermi level are averaged over about 0.1 eV, so beside a steep edge they take in its tail.", "The rest of the states lies in shells that aren't named, such as most elements' outer s, or in no orbital, as between the atoms. Most metals' empty p shells aren't projected on, so their neighbours' counts and shares take in part of that weight.", "The d shell of Y is wide enough to take in part of the neighbours' states, so its weight in the filled states and at the Fermi level can be too high.", "The remaining notes are on the crystal's structure and ground state.", "r²SCAN puts the magnetic metals Cr, Fe and Co too low in energy beside many of their compounds, so one that has been made can seem unstable, most of all where that element is among its competing phases.", "A non-collinear magnetic order, of which none was calculated, may be lower.", "r²SCAN can give a metal moments that are too large, or that the real one lacks, and can choose the wrong order."], "structure": {"cell": {"a": 5.769, "b": 3.822, "c": 7.902, "beta": 110.36}, "sites": [["Y", "2e", 0.2147, 0.25, 0.4294], ["Y", "2e", 0.2178, 0.25, 0.9285], ["Co", "2e", 0.6293, 0.25, 0.2812], ["Ni", "2e", 0.6272, 0.25, 0.7836]], "relaxed_in": "r²SCAN", "starting_structure": "a calculated one from the Alexandria database"}, "values": {"filled_shells": {"Y 4d": {"electrons_per_atom": 2.1, "centre_eV": -1.83, "lower_mark_eV": -3.5, "upper_mark_eV": -0.4}, "Co 3d": {"electrons_per_atom": 7.9, "centre_eV": -1.88, "lower_mark_eV": -3.1, "upper_mark_eV": -0.6}, "Ni 3d": {"electrons_per_atom": 8.9, "centre_eV": -1.97, "lower_mark_eV": -2.9, "upper_mark_eV": -0.9}}, "states_at_the_fermi_level_per_eV_per_atom": 0.53, "mean_states_per_eV_per_atom_in_ranges_from_the_fermi_level": {"−1.5 to 0 eV": 1.37, "−0.3 to 0 eV": 0.73, "0 to 0.3 eV": 0.5, "0 to 1.5 eV": 1.05}, "shares_at_the_fermi_level_percent": {"Y 4d": 44, "Co 3d": 20, "Ni 3d": 14, "the rest": 22}, "states_at_the_fermi_level_per_eV_per_atom_of_its_element": {"Y 4d": 0.46, "Co 3d": 0.42, "Ni 3d": 0.3}}, "ground_state": {"method": "r²SCAN", "program": "our DFT code", "energy_above_hull_meV_per_atom": 51, "magnetic_order": "antiferromagnetic"}, "notes_on_the_results": {"notes": ["Within 1.5 eV of the Fermi level the density of states, per eV and atom and averaged over about 0.1 eV, is highest (2.31) at −1.45 eV. Within 1.5 eV of the Fermi level it is lowest (0.42) at +0.10 eV."]}, "run_times": {"this_property": ["Our DFT code, r²SCAN single point with density of states (8 atoms, 315 k-points, 1,836-point k-mesh for the density of states, spin-polarised): 2.4 min on 16 vCPUs (AMD EPYC)."]}}